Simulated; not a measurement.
{"formula": "ScZr5Al2", "space_group": "Pbam", "property": "orbital make-up of the electronic states", "method": {"name": "r²SCAN, with Löwdin's projections of the states", "program": "our DFT code", "known_error": "In our tests on 61 crystals, our DFT code and VASP agreed within 0.05 eV on a centre and 1 point on a share nine times in ten, but another choice of orbitals often changes a share by 10 to 60% of itself, and typically moves a centre by 0.1 eV, or by 0.3 for an early metal's d and 0.7 for a metal's p."}, "notes": ["Our DFT code projects the states on free atoms' orbitals, made orthogonal by Löwdin's method, and our own script averages over energy, so counts and shares are approximate.", "A shell's centre is the mean energy of the middle 80% of its filled states, over all its element's atoms, and its marks are the means around their 10% and 90% points. Its count includes its share of the bonds, so a formally empty shell has one too.", "Energies are from the Fermi level, and states are counted down to −17 eV. A shell may have gaps between its marks, so its centre is a mean and needn't be a level. Weight in a distant band can pull a mark far out, and the centre too.", "Densities of states are of both spins, and are converged to about 5%, except beside narrow peaks and in dips. Those at the Fermi level are averaged over about 0.1 eV, so beside a steep edge they take in its tail.", "The rest of the states lies in shells that aren't named, such as most elements' outer s, or in no orbital, as between the atoms. Most metals' empty p shells aren't projected on, so their neighbours' counts and shares take in part of that weight.", "The d shell of Sc is wide enough to take in part of the neighbours' states, so its weight in the filled states and at the Fermi level can be too high."], "values": {"filled_shells": {"Sc 3d": {"electrons_per_atom": 1.8, "centre_eV": -1.31, "lower_mark_eV": -3.4, "upper_mark_eV": -0.2}, "Zr 4d": {"electrons_per_atom": 3.2, "centre_eV": -1.48, "lower_mark_eV": -3.5, "upper_mark_eV": -0.3}, "Al 3p": {"electrons_per_atom": 2.4, "centre_eV": -2.2, "lower_mark_eV": -3.7, "upper_mark_eV": -0.9}}, "states_at_the_fermi_level_per_eV_per_atom": 0.86, "mean_states_per_eV_per_atom_in_ranges_from_the_fermi_level": {"−1.5 to 0 eV": 0.94, "−0.3 to 0 eV": 0.8, "0 to 0.3 eV": 0.81, "0 to 1.5 eV": 0.93}, "shares_at_the_fermi_level_percent": {"Zr 4d": 73, "Sc 3d": 13, "Al 3p": 6, "the rest": 9}, "states_at_the_fermi_level_per_eV_per_atom_of_its_element": {"Sc 3d": 0.86, "Zr 4d": 1.01, "Al 3p": 0.19}}, "structure": {"cell": {"a": 6.195, "b": 12.353, "c": 4.382}, "sites": [["Sc", "2a", 0, 0, 0], ["Zr", "2c", 0, 0.5, 0], ["Zr", "4g", 0.0036, 0.2501, 0], ["Zr", "4h", 0.2457, 0.6274, 0.5], ["Al", "4h", 0.2513, 0.3756, 0.5]], "relaxed_in": "r²SCAN", "starting_structure": "a calculated one from the Alexandria database"}, "ground_state": {"method": "r²SCAN", "program": "our DFT code", "energy_above_hull_meV_per_atom": 12, "magnetic_order": "none"}, "notes_on_the_results": {"notes": ["Within 1.5 eV of the Fermi level the density of states, per eV and atom and averaged over about 0.1 eV, is highest (1.51) at the lower end of that range. Within 1.5 eV of the Fermi level it is lowest (0.18) at +1.45 eV."]}, "run_times": {"this_property": ["Our DFT code, r²SCAN single point with density of states (16 atoms, 144 k-points, 990-point k-mesh for the density of states): 43 s on 16 vCPUs (AMD EPYC)."]}}